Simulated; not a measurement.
{"material": "amorphous SiO₂/largely crystalline HfO₂ with an oxide layer of 75% Ba and 25% Sc", "family": "dipole layers between amorphous silica and largely crystalline hafnia", "design": {"dopant": "Ba", "codopant": "Sc", "share": 25}, "added_cations_1e14_per_cm2": {"Ba": 5.44, "Sc": 1.81}, "method": "Learned potentials made this structure. NEP89 quenched the two films, and PET-MAD relaxed them, and then, with every mass set to 25 u, melted the middle of the stack at 5000 K, held it at 3200 K for 4.5 ps, cooled it to 1400 K in 9 ps and then to 100 K, and relaxed it. r²SCAN at 500 eV (PAW, Γ point, dipole correction) then relaxed it for up to 12 steps, towards 0.12 eV/Å. Atoms tagged 0 stayed where the potentials put them, and those tagged 2 moved as one body. The undoped stacks' and crystalline oxides' values were calculated beforehand in the DFT code, with the same PAW files. A threshold shift is the vacuum step of a blank, which is the same stack with a layer of HfO₂, less this stack's.", "check_against_measurements": "This method missed its check: for six elements, differences between mean shifts were 0.32 V off, where 0.25 was allowed and predicting no change gives 0.44. That supports a large change's direction, and not its size. The other quantities are unchecked. No measured shift was compared for Ba. Measured with Sc alone, in other stacks: −0.05 V for a whole film of its oxide, with fixed charge taken out (Adachi et al., ECS Transactions 11(4), 157, 2007).", "limits": "There is no silicon channel, gate metal or fixed charge, and the layer was put at the interface by hand. The potentials have no explicit long-range electrostatics. PET-MAD's energies favour large dipoles more than r²SCAN's do, so it probably exaggerates differences between layers. The slab's free faces can set its gap. The melt's height is fixed by an assumed volume for each oxide, which the added thickness mostly repeats.", "note": "This is one small glass. Its step scatters from glass to glass by 0.6 to 1.2 V, depending on the layer, so only the mean of many is a prediction. A state's shares are as the DFT code divides it among the atoms, and another division would give other shares.", "zero_of_the_shifts": "The blank only adds HfO₂ to HfO₂, which should shift nothing, yet its vacuum step lies 0.26 ± 0.05 V from that of the stack with no layer, for an unknown cause. So the zero of these shifts is unsure by about that much, and those from the blank were mostly more negative than the measured ones.", "threshold_shift_of_all_cells_V": {"mean": -1.13, "standard_error": 0.088, "cells": 126, "mean_from_the_stack_with_no_layer": -0.873}, "r2SCAN": {"vacuum_step_hafnia_less_silica_eV": 1.06, "slab_gap_eV": 3.073, "highest_filled_state_shares": {"O": 0.94, "Si": 0.0, "Hf": 0.05, "Ba": 0.01, "Sc": 0.0}, "lowest_empty_state_shares": {"O": 0.64, "Si": 0.27, "Hf": 0.0, "Ba": 0.08, "Sc": 0.01}, "threshold_shift_V": -2.984, "largest_force_left_eV_per_angstrom": 0.109, "dopants": {"Ba": {"effective_coordination_number": 5.11, "oxygen_bond_angstrom": 2.673, "share_of_its_oxygens_on_Si": 0.59, "share_of_its_oxygens_on_Hf": 0.44}, "Sc": {"effective_coordination_number": 4.67, "oxygen_bond_angstrom": 2.066, "share_of_its_oxygens_on_Si": 0.6, "share_of_its_oxygens_on_Hf": 0.5}}, "Si_O_Si_bridges": 42, "oxygens_on_one_Si": 12, "O_O_bonds": 0}, "structure_from_the_learned_potentials": {"cell_angstrom": [10.5, 10.5, 30.0], "elements": "O O O O O Si O Si O O O O Si O Si O Si O Si O O O O Si O Si Si Si O Si O O O Si O Si Si O Si Si O O Si O O Si O Si O O O O O O O Si Si O O O O Si O O O O O O Si O O Si O O O O Hf O Hf Hf Hf Hf O O O O O O O Hf O O O O O O Hf O Hf Hf O O O O O O Hf O O O O Hf O Hf O O O Hf O Hf O O O O Hf O O O O O Hf Hf Hf O O Hf Hf O O Hf O Hf Hf Hf Ba Ba O O O O O Ba O Ba Ba Sc O Sc O O Ba", "tags": "11101000101010011001111111101001000111111101001000110011101000000100001011211122222121222121112122121111212211212121222222112212221211111211211211111111111111111", "positions_angstrom": [[4.419, 1.179, 10.898], [2.546, 7.466, 9.904], [6.246, 6.488, 14.113], [7.817, 4.798, 8.202], [0.11, 4.227, 12.373], [1.522, 1.25, 6.451], [5.402, 3.393, 7.945], [4.64, 0.647, 6.582], [7.432, 2.365, 10.802], [2.52, 8.545, 5.631], [3.862, 4.799, 9.938], [1.077, 5.396, 6.932], [4.685, 0.116, 9.676], [9.558, 6.74, 8.163], [8.636, 4.002, 7.045], [9.429, 0.982, 9.45], [1.669, 10.155, 13.906], [3.071, 0.876, 6.337], [10.462, 2.067, 8.804], [2.268, 8.981, 14.779], [0.508, 9.719, 12.816], [7.647, 7.163, 9.6], [4.124, 2.763, 12.903], [9.778, 5.588, 11.954], [8.77, 1.286, 14.601], [9.915, 0.748, 15.695], [7.97, 8.908, 15.581], [1.106, 8.886, 6.348], [8.388, 5.873, 12.782], [4.436, 5.568, 5.95], [0.708, 10.421, 5.888], [0.441, 3.056, 9.975], [4.964, 9.688, 5.948], [10.241, 6.297, 6.743], [1.336, 2.779, 5.845], [6.366, 7.913, 10.373], [3.666, 6.367, 10.584], [5.802, 9.434, 9.98], [3.367, 1.589, 12.133], [8.567, 1.305, 10.866], [3.499, 6.129, 12.108], [9.271, 5.212, 10.426], [2.011, 4.146, 6.478], [9.806, 1.747, 11.942], [1.316, 8.785, 7.975], [4.153, 4.334, 8.429], [1.926, 2.239, 11.772], [5.995, 3.208, 6.42], [0.04, 7.7, 5.965], [4.352, 5.691, 7.57], [9.472, 9.638, 15.728], [8.326, 10.301, 11.468], [7.597, 3.036, 6.315], [9.241, 5.176, 6.076], [3.095, 10.087, 9.652], [0.467, 2.845, 11.579], [7.371, 7.137, 13.254], [9.753, 3.099, 7.786], [6.861, 7.902, 11.899], [5.626, 4.54, 5.556], [3.855, 8.33, 7.87], [4.02, 8.399, 6.24], [4.667, 7.1, 5.504], [5.421, 1.825, 5.816], [1.115, 1.322, 7.996], [2.936, 0.35, 13.094], [2.792, 3.655, 7.831], [5.012, 0.698, 8.166], [2.661, 8.774, 8.892], [3.067, 4.83, 5.436], [5.127, 6.938, 10.141], [8.626, 5.834, 9.131], [1.014, 8.114, 18.762], [7.701, 0.077, 18.867], [2.452, 2.055, 24.563], [8.235, 8.397, 13.959], [4.252, 9.551, 20.368], [5.955, 8.457, 20.412], [7.702, 8.452, 24.136], [2.45, 5.866, 23.041], [0.701, 8.454, 24.139], [0.702, 3.202, 24.138], [7.702, 6.979, 22.748], [9.495, 0.33, 20.894], [0.701, 9.704, 22.554], [6.689, 2.229, 17.353], [0.702, 1.731, 22.748], [5.952, 7.307, 24.562], [0.702, 4.454, 22.556], [2.305, 4.518, 17.198], [9.449, 9.746, 24.509], [3.672, 4.698, 15.714], [2.41, 2.554, 17.402], [5.617, 3.322, 19.833], [9.45, 2.055, 24.562], [7.655, 5.28, 18.538], [4.202, 8.452, 24.139], [7.7, 1.73, 22.748], [6.192, 1.552, 19.181], [5.951, 5.866, 23.04], [3.793, 5.446, 18.549], [2.706, 3.227, 20.313], [5.932, 5.613, 20.948], [1.207, 5.38, 18.789], [2.451, 7.306, 24.564], [9.343, 8.315, 20.268], [5.95, 0.617, 23.038], [9.451, 7.305, 24.564], [5.968, 0.463, 20.927], [2.514, 8.384, 20.84], [4.199, 4.452, 22.557], [0.643, 9.34, 20.388], [7.701, 9.703, 22.552], [2.56, 7.095, 19.308], [4.199, 9.702, 22.555], [6.236, 3.35, 14.663], [2.449, 9.747, 24.512], [2.45, 0.617, 23.039], [0.702, 6.98, 22.749], [9.451, 0.618, 23.037], [5.951, 2.056, 24.563], [5.95, 4.498, 24.514], [4.256, 0.68, 18.888], [9.477, 5.224, 20.794], [7.701, 3.202, 24.139], [4.201, 1.73, 22.749], [2.472, 0.41, 20.89], [4.201, 6.979, 22.752], [7.699, 4.453, 22.555], [2.448, 4.497, 24.515], [7.568, 4.508, 20.261], [9.451, 5.866, 23.039], [7.678, 9.356, 20.508], [0.849, 0.757, 14.89], [4.834, 1.292, 15.489], [2.279, 1.607, 19.195], [4.238, 4.597, 20.401], [9.451, 4.496, 24.512], [0.352, 2.702, 19.538], [9.436, 1.321, 19.068], [5.952, 9.748, 24.512], [0.817, 4.382, 20.458], [6.795, 1.638, 15.559], [4.201, 3.202, 24.14], [10.212, 8.689, 10.377], [6.056, 5.587, 16.622], [9.683, 1.522, 17.039], [8.032, 2.572, 19.808], [6.832, 10.042, 15.514], [2.478, 5.722, 20.954], [0.752, 0.236, 18.895], [1.972, 6.488, 14.07], [0.967, 5.368, 16.118], [9.654, 6.687, 17.838], [6.115, 4.174, 12.089], [4.266, 3.018, 14.86], [3.92, 8.4, 18.66], [9.179, 10.292, 13.235], [7.669, 7.704, 16.525], [0.176, 6.872, 11.999], [4.175, 9.611, 16.445]]}, "structure_after_r2SCAN": {"cell_angstrom": [10.5, 10.5, 30.0], "elements": "O O O O O Si O Si O O O O Si O Si O Si O Si O O O O Si O Si Si Si O Si O O O Si O Si Si O Si Si O O Si O O Si O Si O O O O O O O Si Si O O O O Si O O O O O O Si O O Si O O O O Hf O Hf Hf Hf Hf O O O O O O O Hf O O O O O O Hf O Hf Hf O O O O O O Hf O O O O Hf O Hf O O O Hf O Hf O O O O Hf O O O O O Hf Hf Hf O O Hf Hf O O Hf O Hf Hf Hf Ba Ba O O O O O Ba O Ba Ba Sc O Sc O O Ba", "tags": "11101000101010011001111111101001000111111101001000110011101000000100001011211122222121222121112122121111212211212121222222112212221211111211211211111111111111111", "positions_angstrom": [[4.556, 1.241, 10.859], [2.57, 7.464, 9.905], [6.566, 6.471, 14.225], [7.817, 4.798, 8.202], [0.189, 4.102, 12.346], [1.522, 1.25, 6.451], [5.402, 3.393, 7.945], [4.64, 0.647, 6.582], [7.664, 2.37, 11.132], [2.52, 8.545, 5.631], [3.854, 4.829, 9.919], [1.077, 5.396, 6.932], [4.74, 0.115, 9.692], [9.558, 6.74, 8.163], [8.636, 4.002, 7.045], [9.428, 1.007, 9.475], [2.043, 9.876, 13.741], [3.071, 0.876, 6.337], [10.462, 2.067, 8.804], [2.654, 8.742, 14.655], [0.836, 9.44, 12.699], [7.671, 7.132, 9.646], [4.293, 2.514, 13.212], [9.924, 5.482, 11.886], [9.225, 1.128, 14.728], [10.489, 0.559, 15.665], [8.618, 8.613, 15.586], [1.106, 8.886, 6.348], [8.537, 5.844, 12.683], [4.436, 5.568, 5.95], [0.708, 10.421, 5.888], [0.58, 2.977, 9.975], [4.964, 9.688, 5.948], [10.241, 6.297, 6.743], [1.336, 2.779, 5.845], [6.408, 7.916, 10.432], [3.72, 6.379, 10.591], [5.876, 9.448, 10.005], [3.58, 1.524, 12.195], [8.736, 1.248, 10.998], [3.642, 6.126, 12.12], [9.399, 5.186, 10.342], [2.011, 4.146, 6.478], [10.122, 1.567, 11.954], [1.316, 8.785, 7.975], [4.153, 4.334, 8.429], [2.181, 2.278, 11.821], [5.995, 3.208, 6.42], [0.04, 7.7, 5.965], [4.352, 5.691, 7.57], [10.075, 9.443, 15.603], [8.543, 10.234, 11.58], [7.597, 3.036, 6.315], [9.241, 5.176, 6.076], [3.151, 10.075, 9.653], [0.684, 2.752, 11.578], [7.602, 7.126, 13.258], [9.753, 3.099, 7.786], [6.92, 7.873, 11.954], [5.626, 4.54, 5.556], [3.855, 8.33, 7.87], [4.02, 8.399, 6.24], [4.667, 7.1, 5.504], [5.421, 1.825, 5.816], [1.115, 1.322, 7.996], [3.209, 0.094, 12.841], [2.792, 3.655, 7.831], [5.012, 0.698, 8.166], [2.661, 8.774, 8.892], [3.067, 4.83, 5.436], [5.154, 6.988, 10.123], [8.626, 5.834, 9.131], [2.255, 8.079, 18.739], [8.896, -0.024, 18.909], [3.648, 1.932, 24.612], [8.593, 8.324, 13.873], [5.47, 9.41, 20.41], [7.182, 8.34, 20.444], [8.897, 8.33, 24.185], [3.646, 5.744, 23.09], [1.897, 8.331, 24.188], [1.898, 3.08, 24.187], [8.898, 6.857, 22.797], [10.721, 0.264, 20.914], [1.896, 9.582, 22.603], [7.442, 2.049, 17.326], [1.898, 1.609, 22.798], [7.148, 7.185, 24.611], [1.898, 4.332, 22.605], [3.208, 4.409, 17.307], [10.645, 9.624, 24.559], [4.409, 4.594, 15.733], [3.604, 2.435, 17.273], [6.788, 3.171, 19.935], [10.646, 1.932, 24.611], [8.726, 5.137, 18.595], [5.398, 8.33, 24.188], [8.896, 1.607, 22.797], [7.373, 1.415, 19.234], [7.146, 5.744, 23.089], [4.887, 5.291, 18.582], [3.867, 3.108, 20.296], [7.096, 5.495, 20.99], [2.291, 5.391, 18.907], [3.647, 7.183, 24.614], [10.563, 8.249, 20.305], [7.146, 0.494, 23.087], [10.647, 7.183, 24.613], [7.152, 0.328, 20.966], [3.698, 8.273, 20.903], [5.395, 4.33, 22.606], [1.87, 9.282, 20.421], [8.896, 9.581, 22.602], [3.72, 6.983, 19.386], [5.395, 9.58, 22.604], [6.605, 3.003, 14.781], [3.644, 9.625, 24.562], [3.646, 0.495, 23.088], [1.897, 6.858, 22.798], [10.647, 0.495, 23.086], [7.147, 1.934, 24.612], [7.146, 4.376, 24.564], [5.4, 0.542, 18.957], [10.637, 5.085, 20.83], [8.897, 3.079, 24.188], [5.397, 1.608, 22.798], [3.602, 0.307, 20.907], [5.397, 6.856, 22.801], [8.895, 4.331, 22.604], [3.644, 4.375, 24.564], [8.716, 4.372, 20.318], [10.647, 5.744, 23.089], [8.878, 9.273, 20.564], [1.262, 0.58, 14.618], [5.34, 0.833, 15.56], [3.513, 1.475, 19.21], [5.415, 4.477, 20.451], [10.646, 4.373, 24.561], [1.544, 2.677, 19.399], [10.642, 1.228, 19.087], [7.147, 9.625, 24.561], [1.978, 4.27, 20.511], [7.255, 1.3, 15.608], [5.397, 3.079, 24.189], [10.292, 8.535, 10.441], [7.004, 5.169, 16.694], [10.647, 1.28, 17.034], [9.194, 2.461, 19.743], [7.442, 9.682, 15.813], [3.658, 5.586, 21.009], [1.965, 0.165, 18.885], [2.168, 6.226, 14.124], [1.717, 5.094, 16.306], [10.652, 6.663, 18.022], [6.194, 4.14, 12.513], [4.607, 2.635, 15.247], [5.119, 8.24, 18.723], [9.627, 10.222, 13.261], [8.66, 7.26, 16.36], [0.408, 6.698, 11.957], [4.705, 9.127, 16.409]]}, "run_times": ["melt and quench of 2 cells with the learned potential PET-MAD, 64 runs (161 atoms): 2,143 to 4,355 s each on 4 vCPUs (AMD EPYC, Intel Xeon).", "r²SCAN relaxation, 127 runs (161 atoms): 105 to 1,159 s each on 16 vCPUs (AMD EPYC, Intel Xeon).", "HSE06 single point, 4 runs (161 atoms): 403 to 1,160 s each on 16 vCPUs (AMD EPYC, Intel Xeon)."]}